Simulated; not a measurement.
{"reaction": "TiMe2 → TiMe + Me", "what": "Loss of Me from dimethyltitanium as a radical, in the gas", "ligands": {"Me": "methyl"}, "about": "Each species is calculated as one uncharged molecule in vacuum, in its lowest form found, whatever its form in a real solid, liquid or vapour. Molecules are chosen to fill series, and some have never been made.", "series": ["Loss of Me from MMe2 as a radical, in the gas", "Loss of X from TiX2 as a radical, in the gas", "Loss of Me from TiMeₙ as a radical, in the gas"], "method": {"program": "The DFT code, in Gaussian basis sets, with all electrons and scalar relativity (X2C).", "structures": "Shapes, conformers and spins were searched with the learned potential OrbMol-v2. The lowest few of each spin were then relaxed in PBE0-D3(BJ), which also gave the harmonic vibrations. That used x2c-TZVPPall on C and H, and the energies' basis on other atoms.", "energies": "Single points on those structures, each with a search for lower electronic states, in x2c-TZVPPall (quadruple zeta from K on) with added diffuse functions, and with no counterpoise correction. Open shells are unrestricted, and so is a singlet where that lowers it. Each species has the spin that is lowest in ωB97M-V, which is the main method. ωB97M(2) is a double hybrid. Its second-order term can fail badly for a partly filled d shell, above all in the first row.", "CCSD(T)": "On restricted Hartree–Fock orbitals, in x2c-TZVPPall, plus MP2's change on going to x2c-QZVPPall with added diffuse functions. Hf to Hg instead have cc-pwCVTZ-PP and cc-pwCVQZ-PP, with core potentials. The valence is correlated, with any shells just under it, and the rest is frozen. It isn't extrapolated to a complete basis.", "thermal_terms": "An ideal gas at 1 bar, of rigid rotors with PBE0-D3(BJ)'s unscaled harmonic vibrations. The entropy of modes under about 100 cm⁻¹ is damped by Grimme's formula. Only one conformer counts, so entropies and free energies of floppy molecules are rough. All the methods share these terms, and the spin–orbit shift.", "charges_and_bond_orders": "Intrinsic charges and spin populations come from the DFT code's own form of intrinsic atomic orbitals, and bond orders are Wiberg–Mayer indices in similar orbitals.", "spin_orbit_coupling": "Only degenerate radicals' first-order lowering is counted, from their PBE0 orbitals, or for a free atom from the DFT code's built-in PBE atom."}, "check_against_measurements": "On 30 measured transition metals' bond enthalpies (nearly all to F, Cl or methyl, and none of them to Zr or Hf), ωB97M-V is off by a mean of 18 kJ/mol (4.8%), and passes the marks that were set beforehand. Its changes between like molecules are 23% off, and 47 of the 49 clear ones have the right sign. The other methods' mean errors are PBE0-D3(BJ) 3.7%, r²SCAN-D4 6.2%, ωB97M(2) 5.3%, CCSD(T) 3.8% on 25. CCSD(T)'s leaves out 1 case with a free Cu atom or opposed spins, withheld by a rule made after this check showed that such values can be far off.", "check_of_the_search": "Of 139 random reactions that were searched again, with 2.5 times the effort and other random starts, 0 of 263 species and 2 of 32 saddles came out over 4 kJ/mol lower. The largest fall in a barrier was 41 kJ/mol (13%). The reaction enthalpies moved by a mean of 0.1 kJ/mol (0.04%). That leaves out 1 whose repeat hadn't ended.", "doubts": ["Some of these results are doubtful; see the notes after them."], "products_less_reactants": {"enthalpy_at_298_K_kJ_per_mol": {"ωB97M-V": 264.1, "PBE0-D3(BJ)": 253.9, "r²SCAN-D4": 248.2, "ωB97M(2)": 264.2, "CCSD(T)": 272.6}, "agreement": "The 5 values agree on its sign. They span 24 kJ/mol, or 9% of ωB97M-V's.", "its_parts_kJ_per_mol": {"ωB97M-V electronic energy": 271.9, "spin–orbit shift": 0.0, "PBE0-D3(BJ) zero-point energy": -10.6, "heating to 298 K": 2.7}, "PBE0-D3(BJ)_entropy_at_298_K_J_per_mol_K": 127, "ωB97M-V_Gibbs_energy_at_1_bar_kJ_per_mol": {"298 K": 226, "500 K": 200, "700 K": 174}, "D3(BJ)_dispersion's_part_of_PBE0's_value_kJ_per_mol": 4.3}, "the_broken_bond_in_PBE0-D3(BJ)": {"ligand": "Me", "distances_Å": {"Ti–C": 2.095}, "bond_order": 0.84, "relaxed_force_constant_N_per_m": 171, "ligand's_intrinsic_charge_e": -0.45, "ligand's_Bader_charge_e": -0.58, "electronic_energy_to_part_the_unrelaxed_fragments_kJ_per_mol": 299, "their_relaxation_afterwards_kJ_per_mol": {"the rest": 0, "the ligand": -37}}, "ceilings_on_the_rate": {"method": "A rough ceiling, as no path was searched: the equilibrium constant, times the rate at which the two products would rejoin if every collision of hard spheres 5 Å across did so, and at most kT/h. A barrier to rejoining, a change of spin or the need to line up makes the real rate lower, perhaps by powers of ten. It's the forward rate alone, in the high-pressure limit, so a small molecule at a reactor's pressure can be far slower, and a surface far faster. The rates aren't checked against measurements, and an error of 10 kJ/mol changes one 8-fold at 300 °C. The methods share their entropies, whose error can be tenfold too, and isn't in the spread.", "200 °C": {"log10_of_the_rate_per_s": {"ωB97M-V": -12.4, "PBE0-D3(BJ)": -11.3, "r²SCAN-D4": -10.6, "ωB97M(2)": -12.4, "CCSD(T)": -13.3}, "spread_across_methods_in_powers_of_ten": 2.7, "in_ωB97M-V": {"set_by": "the products' parting", "ΔH_kJ_per_mol": 263, "log10_of_the_prefactor_of_exp(−ΔH/RT)_per_s": 16.6}}, "300 °C": {"log10_of_the_rate_per_s": {"ωB97M-V": -7.3, "PBE0-D3(BJ)": -6.4, "r²SCAN-D4": -5.9, "ωB97M(2)": -7.3, "CCSD(T)": -8.1}, "spread_across_methods_in_powers_of_ten": 2.2, "in_ωB97M-V": {"set_by": "the products' parting", "ΔH_kJ_per_mol": 262, "log10_of_the_prefactor_of_exp(−ΔH/RT)_per_s": 16.5}}, "400 °C": {"log10_of_the_rate_per_s": {"ωB97M-V": -3.8, "PBE0-D3(BJ)": -3.0, "r²SCAN-D4": -2.6, "ωB97M(2)": -3.8, "CCSD(T)": -4.5}, "spread_across_methods_in_powers_of_ten": 1.9, "in_ωB97M-V": {"set_by": "the products' parting", "ΔH_kJ_per_mol": 261, "log10_of_the_prefactor_of_exp(−ΔH/RT)_per_s": 16.4}}}, "species": [{"species": "TiMe2", "name": "dimethyltitanium", "formula": "C2H6Ti", "spin": "triplet", "⟨S²⟩_in_ωB97M-V": 2.009, "spins_tried": ["singlet", "triplet"], "electronic_energies_of_other_low_spins_over_this_one_kJ_per_mol": {"broken-symmetry singlet (a mixture of spins, with ⟨S²⟩ = 0.95 in ωB97M-V)": {"ωB97M-V": 30.5, "PBE0-D3(BJ)": 34.3, "r²SCAN-D4": 33.8, "ωB97M(2)": 33.2}}, "starts_relaxed": {"by the learned potential": 34, "by DFT, until clearly higher": 2}, "in_PBE0-D3(BJ)": {"bonds_to_the_centre": [{"ligand": "Me", "count": 2, "distances_Å": {"Ti–C": 2.095}, "bond_order": 0.84, "relaxed_force_constant_N_per_m": 171, "ligand's_intrinsic_charge_e": -0.45}], "angles_degrees": {"C–Ti–C": [122]}, "centre's_charge_e": {"intrinsic": 0.9, "Bader": 1.17}, "centre's_intrinsic_spin_population": 2.12, "dipole_moment_D": 1.81, "highest_filled_level_eV": -5.02, "orbital_gap_eV": 3.59, "zero_point_energy_kJ_per_mol": 174.7, "entropy_at_298_K_J_per_mol_K": 329, "strongest_harmonic_infrared_bands_[cm⁻¹,km/mol]": [[399, 21], [529, 91], [552, 54], [1130, 26], [2988, 16]], "atoms_Å": "Ti 0.000 0.000 0.000; C 1.776 -1.017 -0.448; H 1.785 -2.048 -0.085; H 1.933 -1.039 -1.535; H 2.632 -0.493 0.000; C -1.567 -0.913 1.047; H -1.777 -0.357 1.971; H -1.355 -1.951 1.320; H -2.482 -0.902 0.439"}}, {"species": "TiMe", "name": "methyltitanium", "formula": "CH3Ti", "spin": "quartet", "⟨S²⟩_in_ωB97M-V": 3.759, "spins_tried": ["doublet", "quartet"], "electronic_energies_of_other_low_spins_over_this_one_kJ_per_mol": {"broken-symmetry doublet (a mixture of spins, with ⟨S²⟩ = 0.86 in ωB97M-V)": {"ωB97M-V": 19.6, "PBE0-D3(BJ)": 44.7, "r²SCAN-D4": 46.0, "ωB97M(2)": 26.9}}, "starts_relaxed": {"by the learned potential": 34, "by DFT, until clearly higher": 10}, "in_PBE0-D3(BJ)": {"bonds_to_the_centre": [{"ligand": "Me", "count": 1, "distances_Å": {"Ti–C": 2.107}, "bond_order": 0.84, "relaxed_force_constant_N_per_m": 167, "ligand's_intrinsic_charge_e": -0.46}], "centre's_charge_e": {"intrinsic": 0.46, "Bader": 0.6}, "centre's_intrinsic_spin_population": 3.04, "dipole_moment_D": 1.95, "highest_filled_level_eV": -4.61, "orbital_gap_eV": 3.07, "zero_point_energy_kJ_per_mol": 85.9, "entropy_at_298_K_J_per_mol_K": 261, "strongest_harmonic_infrared_bands_[cm⁻¹,km/mol]": [[392, 16], [496, 38], [1126, 13], [2984, 12], [3072, 15]], "atoms_Å": "Ti 0.000 0.000 0.000; C 0.843 -0.557 1.849; H 0.934 -1.648 1.930; H 1.845 -0.127 1.973; H 0.223 -0.210 2.687"}}, {"species": "Me", "name": "methyl radical", "formula": "CH3", "smiles": "[CH3]", "spin": "doublet", "⟨S²⟩_in_ωB97M-V": 0.753}], "notes_on_the_results": {"doubts": ["CCSD(T) is unsure for TiMe, whose T1 diagnostic is 0.042."]}, "run_times": ["search over shapes, conformers and spins, with the learned potential OrbMol-v2, 3 runs (4 to 9 atoms): 14 to 44 s each on 4 vCPUs (AMD EPYC).", "PBE0-D3(BJ) relaxations and vibrations, in the DFT code, 3 runs (4 to 9 atoms): 14 to 492 s each on 4 vCPUs (AMD EPYC, Intel Xeon).", "single points in four functionals, with PBE0's charges and bond orders, in the DFT code, 5 runs (4 to 9 atoms): 15 to 223 s each on 4 vCPUs (AMD EPYC).", "CCSD(T) in a triple-zeta basis, and MP2 in a quadruple-zeta one, in the DFT code (9 atoms): 251 s on 8 vCPUs (Intel Xeon).", "CCSD(T) in a triple-zeta basis, and MP2 in a quadruple-zeta one, in the DFT code, 2 runs (4 to 5 atoms): 4 to 153 s each on 4 vCPUs (AMD EPYC).", "PBE0-D3(BJ) single points of the two unrelaxed fragments, in the DFT code (5 atoms): 13 s on 4 vCPUs (AMD EPYC)."]}